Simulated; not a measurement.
{"formula": "TiCo2", "space_group": "Fd-3m", "property": "phonon-limited electrical resistivity", "method": {"name": "An attempt at harmonic phonons and their coupling to each spin's electrons by linear response in PBEsol, without spin–orbit coupling", "program": "dft", "known_error": "It leaves out magnons and disorder of the spins, and in our tests it gave 0.24 to 0.79 times the measured resistivities of seven magnets that are ordered at 300 K, and Fe's current a polarisation of 21%, against 77% measured in a film (arXiv:2412.20531)."}, "notes": ["It's in PBEsol since the DFT code's linear response in r²SCAN doesn't take magnets.", "The remaining notes are on the crystal's structure and ground state.", "r²SCAN puts the magnetic metals Cr, Fe and Co too low in energy beside many of their compounds, so one that has been made can seem unstable, most of all where that element is among its competing phases.", "r²SCAN can give a metal moments that are too large, or that the real one lacks, and can choose the wrong order."], "structure": {"origin_choice": 2, "cell": {"a": 6.687}, "sites": [["Ti", "8a", 0.125, 0.125, 0.125], ["Co", "16d", 0.5, 0.5, 0.5]], "relaxed_in": "r²SCAN", "starting_structure": "a measured one from the Crystallography Open Database"}, "values": {"resistivity_300K_microohm_cm": null}, "ground_state": {"method": "r²SCAN", "program": "dft", "energy_above_hull_meV_per_atom": 48, "magnetic_order": "ferrimagnetic"}, "notes_on_the_results": {"notes": ["No value is given. PBEsol loses its moments, so the response would be of another state than the ground state's."]}, "run_times": {"this_property": ["PBEsol single point, 2 runs (6 atoms, spin-polarised): 4 s (5×5×5 k-mesh) and 20 s (11×11×11 k-mesh) on 4 vCPUs (Intel Xeon).", "PBEsol relaxation (6 atoms, 8×8×8 k-mesh, spin-polarised, 6 steps): 49 s on 4 vCPUs (Intel Xeon).", "Together these used 4.9 vCPU-minutes."]}}